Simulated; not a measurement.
{"formula": "CaLaRu6B4", "space_group": "Pmmm", "property": "relaxed structure and formation energy", "method": {"name": "r²SCAN", "program": "dft", "known_error": "On alloys and other crystals with few anions or none in our tests, it missed measured formation enthalpies by 0.05 eV per atom and volumes by 1.5% on average. Its competing phases and elements may have used any of our builds. Put on one zero, their energies agreed within 0.13 meV per atom in nine of ten, but about one magnetic run in fifty ended in another state."}, "notes": ["A learned potential took the relaxation's first steps, and DFT finished it. No distortion of lower symmetry was looked for, except any that an order of spins or orbitals brings, so the crystal may be unstable against one.", "The hull is built from a list of measured and predicted phases of these elements, in the same method. Most of those were relaxed by a learned potential and then loosely by DFT, which in a few left the potential's cell as it was.", "In our tests the cohesive energies of 22 transition metals missed by 0.4 eV per atom on average, and a compound carries its elements' errors in proportion.", "The states at the Fermi level are averaged over about 0.1 eV.", "A label such as Ru1 counts that element's sites, in the structure's order.", "Our list of phases has no other structure of this formula, so none was compared.", "The calculation leaves out spin–orbit coupling, which is strong on Ru, and can change or remove the moments, and with them the order and any gap."], "caution": "Some of these results are doubtful; see the notes after them.", "values": {"formation_energy_eV_per_atom": -0.367, "energy_above_hull_meV_per_atom": 55, "cohesive_energy_eV_per_atom": 6.08, "band_gap_eV": 0.0, "states_at_fermi_level_per_eV_per_atom": 0.67, "unenhanced_sommerfeld_coefficient_mJ_per_K2_per_mol_of_atoms": 1.57, "density_g_per_cm3": 8.6, "volume_Å3_per_atom": 13.33, "magnetic_order": "antiferromagnetic", "kind_of_order_is_decided_in_this_method": false, "net_moment_μB_per_formula_unit": 0.0, "dimensions_of_bonding": 3, "is_polar": false, "nearest_neighbours_Å": {"Ru–B": 2.19, "Ca–Ca": 2.99, "La–La": 2.99}, "neighbours": {"Ca": "2 Ca at 2.99 Å, 12 Ru (8 at 3.10 and 4 at 3.16 Å) and 6 B (2 at 3.20 and 4 at 3.22 Å)", "La": "2 La at 2.99 Å, 12 Ru (4 at 3.16 and 8 at 3.21 Å) and 6 B (2 at 3.19 and 4 at 3.21 Å)", "Ru1": "4 B at 2.19 Å, 6 Ru (4 at 2.81 and 2 at 2.99 Å) and 4 La at 3.16 Å", "Ru2": "4 B at 2.20 Å, 6 Ru (4 at 2.75 and 2 at 2.99 Å) and 4 Ca at 3.16 Å", "Ru3": "4 B at 2.19 Å, 6 Ru at 2.72 to 2.99 Å, 2 Ca at 3.10 Å and 2 La at 3.21 Å", "B1": "6 Ru at 2.19 Å, 1 Ca at 3.20 Å and 2 La at 3.21 Å", "B2": "6 Ru (4 at 2.19 and 2 at 2.20 Å), 1 La at 3.19 Å and 2 Ca at 3.22 Å"}, "lowest_mixture_of_other_formulas": [{"formula": "CaRu2B2", "space_group": "I4/mmm", "share_of_atoms": 0.417, "formation_energy_eV_per_atom": -0.421, "structure_is_from": "Alexandria"}, {"formula": "LaRu2B2", "space_group": "Fddd", "share_of_atoms": 0.417, "formation_energy_eV_per_atom": -0.593, "structure_is_by_analogy": true}, {"formula": "Ru", "share_of_atoms": 0.167}], "energy_above_that_mixture_meV_per_atom": 55}, "structure": {"cell": {"a": 2.986, "b": 5.574, "c": 9.612}, "sites": [["Ca", "1a", 0, 0, 0], ["La", "1g", 0, 0.5, 0.5], ["Ru", "1d", 0.5, 0, 0.5], ["Ru", "1f", 0.5, 0.5, 0], ["Ru", "4v", 0.5, 0.244, 0.2447], ["B", "2q", 0, 0, 0.3334], ["B", "2r", 0, 0.5, 0.168]], "relaxed_in": "r²SCAN", "before_relaxation": {"source": "a calculated one, made by putting other elements into a structure from the Materials Project or the Crystallography Open Database and relaxing it with the learned potential PET-OMat", "space_group": "Pmmm", "cell": {"a": 2.995, "b": 5.591, "c": 9.659}, "sites": [["Ca", "1a", 0, 0, 0], ["La", "1g", 0, 0.5, 0.5], ["Ru", "1d", 0.5, 0, 0.5], ["Ru", "1f", 0.5, 0.5, 0], ["Ru", "4v", 0.5, 0.2462, 0.2461], ["B", "2q", 0, 0, 0.3329], ["B", "2r", 0, 0.5, 0.1673]]}}, "notes_on_the_results": {"notes": ["The formation energy is relative to fcc Ca, double hcp La, hcp Ru and α-rhombohedral B.", "The magnetic order is undecided, since the lowest states are too close to rank with confidence. DFT often gives a metal weak moments that the real one lacks, so this one's may not be real."]}, "run_times": {"relaxation_and_ground_state": ["The learned potential PET-MAD, first guess at the structure, which DFT may not use (12 atoms): 15 s on 4 vCPUs (Intel Xeon).", "r²SCAN single point, 7 runs (12 atoms): from 17 s (210 k-points, light settings) to 40 s (256 k-points, spin-polarised, light settings) on 4 vCPUs, summing to 2.9 min.", "r²SCAN single point, 14 runs (spin-polarised): from 17 s (24 atoms, 96 k-points, light settings) to 1.9 min (48 atoms, 144 k-points) on 16 vCPUs (AMD EPYC), summing to 9.2 min.", "r²SCAN relaxation (12 atoms, 240 k-points, spin-polarised, 6 steps): 16 s on 16 vCPUs (AMD EPYC).", "r²SCAN single point with band energies (24 atoms, 288 k-points, bands at 162 k-points, spin-polarised): 1.7 min on 16 vCPUs (AMD EPYC).", "Together these used 3.2 vCPU-hours."]}}